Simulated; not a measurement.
{"formula": "Ti6PdN", "space_group": "P-1", "property": "Bader charges", "method": {"name": "r²SCAN, with Bader's analysis of the density", "program": "our DFT code", "known_error": "In our tests on over 100 crystals, our DFT code's and VASP's mean charges of an element differed by 0.01 e in the median, and by about 0.3 e at most, in perchlorates, where our DFT code's match a calculation with all the electrons."}, "notes": ["Sites are numbered by element in the order of the structure's list, and are given only where an element's atoms differ by 0.05 e or more.", "A Bader charge is not an oxidation state: in a salt it's usually smaller, and in an alloy it also counts how the atoms share the space.", "Our own script averages the atoms' charges, and gives any maximum of the density on a bond between two like atoms of a non-metal or metalloid to those atoms.", "Electrons between the atoms, as in an electride, count as an atom's unless the density has a maximum there."], "values": {"mean_charges_e": {"Ti": 0.71, "Pd": -2.28, "N": -1.97}, "charges_of_unlike_sites_e": {"Ti1": 0.5, "Ti2": 0.77, "Ti3": 0.86}, "mean_basin_volumes_Å3": {"Ti": 13.8, "Pd": 27.1, "N": 11.1}}, "structure": {"cell": {"a": 4.71, "b": 5.248, "c": 5.368, "alpha": 96.93, "beta": 112.89, "gamma": 91.41}, "sites": [["Ti", "2i", 0.0932, 0.6127, 0.2551], ["Ti", "2i", 0.2875, 0.1735, 0.547], ["Ti", "2i", 0.4417, 0.6999, 0.8381], ["Pd", "1a", 0, 0, 0], ["N", "1h", 0.5, 0.5, 0.5]], "relaxed_in": "r²SCAN", "starting_structure": "a calculated one from the Alexandria database"}, "ground_state": {"method": "r²SCAN", "program": "our DFT code", "energy_above_hull_meV_per_atom": 86, "magnetic_order": "none"}, "run_times": {"this_property": ["Our DFT code, r²SCAN single point with Bader charges (8 atoms, 810 k-points): 46 s on 16 vCPUs (Intel Xeon)."]}}